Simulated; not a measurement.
{"formula": "Ca2TiO4", "space_group": "Pnma", "property": "point defect", "of": {"defect": "Ti vacancy"}, "method": {"name": "r²SCAN supercell at one k-point, searched from several starting structures in PBEsol, corrected for its size, and set against HSE06's band edges", "program": "VASP 6.6.1, with our DFT code for the band edges and the permittivity, and pydefect 0.10.1 for the correction"}, "notes": ["Charges from +4 to −4 were calculated, in a supercell of 112 atoms whose images lie 12.7 Å apart. There, at one mean-value k-point, away from Γ, VASP relaxed 70 defect structures with PBEsol, and then, with r²SCAN, the best at each charge that the defect held. A relaxation stops, often at its first step in the second functional, once it is predicted to gain under 4 meV more in the first or 8 meV in the second, and that gain is counted. One that runs out of steps may have up to 50 meV left. The size correction (after Kumagai and Oba) uses a static permittivity of 8.2 to 8.6 by axis.", "Only the nearest neighbours are listed, so longer bonds may be left out.", "The remaining notes are on the crystal's structure and ground state.", "In a wide-gap oxide of Ti, V, Nb, Ta, Mo or W, the gap in r²SCAN is typically 0 to 15% below the measured edge of absorption, by our tests."], "caution": "Some of these results are doubtful; see the notes after them.", "structure": {"cell": {"a": 11.356, "b": 6.754, "c": 5.39}, "sites": [["Ca", "4a", 0, 0, 0], ["Ca", "4c", 0.2223, 0.25, 0.4929], ["Ti", "4c", 0.4038, 0.25, 0.9351], ["O", "4c", 0.0479, 0.25, 0.7152], ["O", "4c", 0.4071, 0.25, 0.2755], ["O", "8d", 0.1633, 0.5397, 0.2802]], "relaxed_in": "r²SCAN", "starting_structure": "a guess, made by putting other elements into another crystal's structure, and relaxing or resizing it with learned potentials"}, "values": {"stable_charges": null, "transition_levels": null, "formation_energy_with_fermi_level_at_valence_band_top_eV": null, "formation_energy_with_fermi_level_in_mid_gap_eV": null}, "ground_state": {"method": "r²SCAN", "program": "our DFT code", "energy_above_hull_meV_per_atom": 0, "magnetic_order": "none"}, "notes_on_the_results": {"notes": ["The band edges are HSE06's, by our DFT code, 5.8 eV apart. Aligned by the mean electrostatic potential, HSE06's valence-band top lies 0.69 eV below r²SCAN's, and its conduction-band bottom 0.40 eV above r²SCAN's, whose gap is 4.74 eV with the supercell's settings. Unless it is said below, a deep level stays put while those edges move, so its depth changes by that edge's shift.", "The defect's levels aren't settled, since at a charge of −2 a run didn't finish or didn't settle.", "The study goes on without counting those runs of the defect, so none of the numbers below is settled. As the Fermi level rises through the gap, the defect's charge goes from +3 to +2, then +1, then 0, then −1, then −2, then −3, then −4. (+3/+2) lies 0.66 eV above the valence-band top and 5.17 eV below the conduction-band bottom. (+2/+1) lies 1.14 eV above the valence-band top and 4.69 eV below the conduction-band bottom. (+1/0) lies 2.04 eV above the valence-band top and 3.79 eV below the conduction-band bottom. (0/−1) lies 2.74 eV above the valence-band top and 3.09 eV below the conduction-band bottom. (−1/−2) lies 2.80 eV above the valence-band top and 3.03 eV below the conduction-band bottom. (−2/−3) lies 3.51 eV above the valence-band top and 2.32 eV below the conduction-band bottom. (−3/−4) lies 4.20 eV above the valence-band top and 1.63 eV below the conduction-band bottom.", "At a charge of −4, its 4 nearest O (at first 1.82 Å away) move by 0.2 to 0.8 Å outwards. At a charge of −3, with one unpaired electron and 91% of the atoms' spin on two O, one O atom nearby moves 1.4 Å away from the site, and then has 1 Ti at 2.06 Å and 3 Ca at 2.24 to 2.46 Å. At a charge of −2, one O atom nearby moves 1.3 Å away from the site, and then has 1 Ti at 2.11 Å and 3 Ca at 2.25 to 2.52 Å, while 2 other O atoms move 1.2 to 1.3 Å, and two O have formed a bond of 1.51 Å. At a charge of −1, with one unpaired electron and 86% of the atoms' spin on two O, one O atom nearby moves 1.7 Å, into the empty site, and then has 1 O at 1.45 Å, while one other O atom moves 1.5 Å away from the site. At a charge of 0, one O atom nearby moves 1.9 Å, into the empty site, and then has 2 O at 1.46 to 1.50 Å, while one other O atom moves 1.4 Å away from the site.", "Formation energy, not settled: 5.02 eV with the Fermi level in mid-gap (1.47 eV at the valence-band top and −4.76 eV at the conduction-band bottom), under the conditions of growth that favour the defect most, with a chemical potential, counted from the element at 0 K, of −8.63 eV for Ti, in equilibrium with O₂ gas at 1000 K and 1 bar and solid CaO from the Materials Project. Under the conditions that favour it least, it costs 8.24 eV more. Where the energy is below zero, the defect would form until it had moved the Fermi level.", "At a charge of −1 the defect can capture an electron from the conduction-band bottom, which frees 3.03 eV. Its luminescence isn't settled, since its levels aren't, so these numbers are only for information. The atoms then rearrange, by 15.0 amu^½ Å in mass-weighted distance, and give 1.45 eV to phonons, so the emission peaks at 1.57 eV. Of that relaxation, 0.50 eV is the correction for the cell's size, mostly for the ions' polarisation beyond it. The motion and its forces are only those within the cell. An atom moves by 1.5 Å or more, so that distance is too long if a like site lies nearer. By the forces that set off that motion, the phonons' mean energy is 50 meV, and so the Huang–Rhys factor is 29. That makes the band 0.64 eV wide at half its height in the cold, and 0.74 eV at 300 K. The two states' parabolas cross 0.43 eV up, which is the classical barrier to capture without light. Any error in HSE06's gap passes into these energies.", "At a charge of −2 at least one starting structure didn't settle, or rearranged the whole cell, and is left out. At a charge of −2 or above, the vacancy's holes can bond the anions around it in many ways. So further starting structures brought those anions together, or moved one towards the empty site. The most promising new structures, if any, were also relaxed in r²SCAN, and count where it finds them clearly lower. A still lower one isn't ruled out."], "on_the_method": {"known_error": "This sort of defect wasn't checked systematically, but donors' levels deeper than 0.1 eV were 0.4 eV from measured ones on average, and anion vacancies' 0.6 eV; formation energies were 0.5 eV off for Schottky and Frenkel pairs, nearly all in halides, and a like calculation of neutral oxygen vacancies was 0.8 eV off."}}, "run_times": {"this_property": ["Our DFT code, r²SCAN single point (28 atoms, 24 k-points): 15 s on 4 vCPUs (AMD EPYC).", "Our DFT code, HSE06 single point (28 atoms, 18 k-points): 84 s on 16 vCPUs (AMD EPYC).", "Our DFT code, r²SCAN single point with band energies (28 atoms, 64 k-points, bands at 4 k-points): 12 s on 16 vCPUs (AMD EPYC).", "Our DFT code, r²SCAN DFPT Γ-point phonons, permittivity and Born charges with their ground state (28 atoms, 24 k-points, further k-points of its own for the field's response): 58 s on 16 vCPUs (AMD EPYC).", "pydefect, finite-size charge corrections, 67 runs: 2 to 4 s each on 4 vCPUs (AMD EPYC), summing to 2.8 min.", "Its runs, timed or not, include those on the perfect crystal, and any on an element, but not those behind its hull of competing phases."]}}